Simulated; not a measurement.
{"formula": "Y4CuZn2Ga", "space_group": "R-3m", "property": "electric field gradients and quadrupole couplings", "method": {"name": "r²SCAN", "program": "dft", "known_error": "In our tests on 74 crystals, 83 quadrupole couplings of various elements lay typically 10% from the measured ones, and within 25% four times in five, though small ones can be far off."}, "notes": ["The gradients are for atoms at rest. Vzz is the tensor's principal value of largest size. A coupling is the size of eQVzz/h, for the isotope's tabulated quadrupole moment Q (Stone, IAEA, INDC(NDS)-0833, 2021). A site's number counts its element's sites in the structure's order."], "caution": "Some of these results are doubtful; see the notes after them.", "structure": {"cell": {"a": 5.01, "c": 24.564}, "sites": [["Y", "6c", 0, 0, 0.1229], ["Y", "6c", 0, 0, 0.373], ["Cu", "3a", 0, 0, 0], ["Zn", "6c", 0, 0, 0.2502], ["Ga", "3b", 0, 0, 0.5]], "relaxed_in": "r²SCAN", "starting_structure": "a calculated one from the Alexandria database"}, "values": {"sites": {"Y1": {"Vzz_1e21_V_per_m2": -0.82, "asymmetry": 0.0}, "Y2": {"Vzz_1e21_V_per_m2": 0.78, "asymmetry": 0.0}, "Cu": {"Vzz_1e21_V_per_m2": 0.63, "asymmetry": 0.0, "Vzz_axis": "along c (towards a neighbouring Y)", "isotope": "63Cu", "quadrupole_coupling_size_MHz": 3.36, "highest_NQR_line_MHz": 1.68}, "Zn": {"Vzz_1e21_V_per_m2": 0.28, "asymmetry": 0.0, "isotope": "67Zn", "quadrupole_coupling_size_MHz": 0.826, "highest_NQR_line_MHz": 0.248}, "Ga": {"Vzz_1e21_V_per_m2": -0.79, "asymmetry": 0.0, "isotope": "69Ga", "quadrupole_coupling_size_MHz": 3.27, "highest_NQR_line_MHz": 1.63}}}, "ground_state": {"method": "r²SCAN", "program": "dft", "energy_above_hull_meV_per_atom": 36, "magnetic_order": "none"}, "notes_on_the_results": {"notes": ["By Löwdin's projections, Cu's d orbitals hold 9.70 electrons, and dxy + dx²−y² − (dxz + dyz)/2 − dz² is 0.00, with z along the axis of Vzz. These counts move charge from anions to cations, so they compare only between sites with like neighbours, and to about 0.03 electron. A positive imbalance makes Vzz more positive, but uneven p orbitals, which aren't counted, often outweigh it.", "At Y1, Y2, Zn and Ga, a coarser mesh of k-points may change the gradient by up to a quarter, or by 0.04 × 10²¹ V/m² where it is small."]}, "run_times": {"this_property": ["r²SCAN single point with electric field gradients, 2 runs (8 atoms): 11 s (1,323 k-points) and 14 s (2,048 k-points) on 16 vCPUs (AMD EPYC).", "r²SCAN single point (8 atoms, 500 k-points): 22 s on 4 vCPUs (AMD EPYC).", "Together these used 8.1 vCPU-minutes."]}}